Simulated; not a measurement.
{"formula": "Ba2DyOsO6", "space_group": "Fm-3m", "property": "effective masses", "method": {"name": "r²SCAN without spin–orbit coupling or phonons, as the bare bands' conductivity masses, averaged over each edge's carriers at 300 K", "program": "Our DFT code and BoltzTraP2 26.3.1", "known_error": "We have no test on magnets, whose masses depend strongly on the functional."}, "notes": ["The distance to the next band is the least at one k-point, among the states within 0.1 eV of the edge.", "The masses are averaged over magnetic domains.", "Spin–orbit coupling on its heavy atoms can change the masses markedly.", "Real 4f levels, which are left out, can lie within the gap, and then take the place of a band edge.", "The moments are held in their order, which a real crystal may have lost at 300 K. Another order, even of nearly the same energy, can halve or double a heavy mass.", "The remaining notes are on the crystal's structure and ground state.", "Dy is calculated as trivalent, with its 4f electrons held in the core, so their moment and levels are left out. Its PAW file is pslibrary's, regenerated with an added f projector that was set by agreement with VASP.", "The ground state's values with spin–orbit coupling are our DFT code's without it, plus the changes that VASP finds in r²SCAN, since our DFT code can't add it with our PAW files that hold 4f electrons in the core.", "The magnetic orders were compared without spin–orbit coupling, which is strong on Os, and can change which is lowest.", "r²SCAN can choose the wrong magnetic order, or give one to a crystal that really has none."], "caution": "Some of these results are doubtful; see the notes after them.", "structure": {"cell": {"a": 8.372}, "sites": [["Ba", "8c", 0.25, 0.25, 0.25], ["Dy", "4a", 0, 0, 0], ["Os", "4b", 0.5, 0.5, 0.5], ["O", "24e", 0.2653, 0, 0]], "relaxed_in": "r²SCAN", "starting_structure": "a calculated one from the Open Quantum Materials Database"}, "values": {"electron_mass_mₑ": 0.76, "electron_density_of_states_mass_mₑ": 1.5, "effective_density_of_conduction_states_at_300_K_per_cm3": 4.6e+19, "distance_to_the_next_conduction_band_of_its_spin_eV": 0.63, "hole_mass_mₑ": 2.1, "hole_density_of_states_mass_mₑ": 3.2, "effective_density_of_valence_states_at_300_K_per_cm3": 1.4e+20, "distance_to_the_next_valence_band_of_its_spin_eV": 0.33}, "ground_state": {"method": "r²SCAN", "program": "our DFT code", "energy_above_hull_meV_per_atom": 0, "magnetic_order_without_4f_moments": "antiferromagnetic"}, "notes_on_the_results": {"notes": ["The gap of these bands, 0.71 eV, is well under HSE06's, 1.88, so their edges may be other states than the real ones, or have other shapes.", "The magnetic cell is twice as large as the crystal's primitive cell. That folds the bands, so the next band can be the same one, brought from another wavevector.", "The remaining notes are on the crystal's structure and ground state.", "Without a U, the gap in r²SCAN of a compound with moments on an open d shell can be several times too narrow."]}, "run_times": {"this_property": ["Our DFT code, r²SCAN single point with band energies, 5 runs (20 atoms, 150 k-points, spin-polarised): from 32 s (bands at 207 k-points) to 49 s (bands at 320 k-points) on 16 vCPUs (Intel Xeon), summing to 3.2 min.", "BoltzTraP2, band interpolation and Boltzmann transport (20 atoms, 8 bands, 327 irreducible k-points): 5 s on 4 vCPUs (AMD EPYC).", "Together these used 52 vCPU-minutes."]}}